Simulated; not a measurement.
{"formula": "Rb2CuCl3", "space_group": "Pnma", "property": "Seebeck coefficient against doping and temperature", "of": {"carriers": "electrons"}, "method": {"name": "Boltzmann equation at a constant relaxation time, on r²SCAN's bands with spin–orbit coupling and without rVV10", "program": "The DFT code and BoltzTraP2 26.3.1", "known_error": "In our only tests with gaps over 1 eV in r²SCAN, on three oxides and TiCoSb, whose gaps reach 2.2 eV, it fell short of all 14 measured coefficients, typically by a third. Our checks add no k-points between the lines that a note describes, so a value can occasionally be off by several times what they show, above all where many bands cross near an edge, as in a supercell."}, "notes": ["Each mass is that of one parabolic band with as many electrons and the same conductivity or Seebeck coefficient.", "The values without an axis are for grains of all orientations side by side.", "While one sign of carrier conducts, the coefficient depends on how the relaxation time changes with energy, and not on its length. The second set of values has scattering in proportion to the density of states, which in doped crystals missed measurements by more, nearly always falling short, and sometimes had the wrong sign.", "The highest power factor is sought among the dopings of 10¹⁷ to 10²¹ per cm³ that give the coefficient the carriers' own sign, and leave the Fermi level within 0.5 eV of the gap.", "Doping only moves the Fermi level in the static crystal's bands, which is crude at 10²¹ per cm³. Phonon drag and polarons are left out, and whether the crystal can be so doped or so heated isn't calculated.", "The remaining notes are on the crystal's structure and ground state.", "r²SCAN binds monovalent Cu in halides too weakly against divalent Cu and the metal, by 0.3 to 0.5 eV for each Cu atom in our tests against measurement. So it makes the real CuCl, CuBr and CuI unstable, and halides with less Cu too stable.", "r²SCAN+rVV10 puts Cu's and Ag's filled d levels too high, so such a compound's gap is typically 1 to 2 eV too narrow, and can close."], "caution": "Some of these results are doubtful; see the notes after them.", "values": {"net_doping_per_cm3": [1e+18, 1e+19, 1e+20, 1e+21], "seebeck_coefficient_microvolt_per_K": {"300 K": [-386, -197, -63, null], "600 K": [-478, -284, -116, null], "900 K": [-533, -336, -155, null]}, "seebeck_coefficient_with_scattering_by_density_of_states_microvolt_per_K": {"300 K": [-340, -156, -39, null], "600 K": [-429, -236, -79, null], "900 K": [-480, -285, -110, null]}, "seebeck_coefficient_by_axis_microvolt_per_K": {"a": {"300 K": [-386, -197, -67, null], "600 K": [-479, -285, -118, null], "900 K": [-532, -336, -152, null]}, "b": {"300 K": [-387, -198, -63, null], "600 K": [-479, -284, -116, null], "900 K": [-535, -339, -159, null]}, "c": {"300 K": [-385, -197, -58, null], "600 K": [-476, -282, -112, null], "900 K": [-530, -333, -152, null]}}, "conductivity_over_relaxation_time_1e18_per_ohm_m_s": {"300 K": [0.064, 0.64, 6.0, null], "600 K": [0.062, 0.62, 5.9, null], "900 K": [0.06, 0.6, 5.8, null]}, "conductivity_over_relaxation_time_by_axis_1e18_per_ohm_m_s": {"a": {"300 K": [0.054, 0.54, 5.0, null], "600 K": [0.052, 0.52, 5.1, null], "900 K": [0.051, 0.51, 4.9, null]}, "b": {"300 K": [0.082, 0.81, 7.7, null], "600 K": [0.079, 0.79, 7.6, null], "900 K": [0.077, 0.77, 7.5, null]}, "c": {"300 K": [0.057, 0.57, 5.3, null], "600 K": [0.055, 0.55, 5.1, null], "900 K": [0.052, 0.52, 5.0, null]}}, "fermi_level_above_the_conduction_band_bottom_eV": {"300 K": [-0.05, 0.02, 0.17, null], "600 K": [-0.16, -0.03, 0.16, null], "900 K": [-0.29, -0.1, 0.13, null]}, "conductivity_mass_in_electron_masses": {"300 K": [0.44, 0.44, 0.47, null], "600 K": [0.45, 0.46, 0.47, null], "900 K": [0.47, 0.47, 0.49, null]}, "seebeck_mass_in_electron_masses": {"300 K": [0.43, 0.44, 0.46, null], "600 K": [0.44, 0.45, 0.46, null], "900 K": [0.45, 0.45, 0.46, null]}, "highest_power_factor_over_relaxation_time_1e10_W_per_m_K2_s": {"300 K": 2.8, "600 K": 8.0, "900 K": 14}, "doping_at_that_power_factor_per_cm3": {"300 K": 2e+19, "600 K": 9e+19, "900 K": 1e+20}, "seebeck_coefficient_at_that_power_factor_microvolt_per_K": {"300 K": -134, "600 K": -125, "900 K": -140}, "gap_of_these_bands_eV": 2.5}, "structure": {"cell": {"a": 12.412, "b": 4.136, "c": 12.903}, "sites": [["Rb", "4c", 0.0141, 0.25, 0.1727], ["Rb", "4c", 0.1718, 0.25, 0.5273], ["Cu", "4c", 0.2559, 0.25, 0.8088], ["Cl", "4c", 0.1401, 0.25, 0.9501], ["Cl", "4c", 0.274, 0.25, 0.2223], ["Cl", "4c", 0.4353, 0.25, 0.8607]], "relaxed_in": "r²SCAN+rVV10", "starting_structure": "a calculated one from the Materials Project"}, "ground_state": {"method": "r²SCAN+rVV10", "program": "dft", "energy_above_hull_meV_per_atom": 5, "magnetic_order": "none"}, "notes_on_the_results": {"notes": ["The bands have a gap of 2.50 eV, against a gap of 2.54 eV without spin–orbit coupling.", "The sums count the calculated bands' states within 1.2 eV of the band edges, with BoltzTraP2's limit on the Fermi function's argument (fd._FD_XMAX) set to 60. For the second set, our script finds the mean squared velocity at each energy in bins of 0.005 meV, on up to eight randomly shifted k-meshes.", "BoltzTraP2 interpolated the bands from 196 k-points that symmetry leaves distinct, and misses further points near the edges by about 1 meV. The crystal's lattice planes lie up to 12.9 Å apart, so each k-point near a band edge was put on a line of 12 across the zone, at right angles to those planes. As a check, the sums were repeated with lines of half as many, and with a Fourier series that is smoother from one line to the next, each time with other random shifts. That changes the given tables of Seebeck coefficients and conductivities by 2% or less, with a coefficient's size taken as at least 86 μV/K and at most 500.", "A null Seebeck coefficient at one doping is where the Fermi level would lie over 0.5 eV beyond the gap, which wasn't calculated."]}, "run_times": {"this_property": ["r²SCAN single point (24 atoms, 20 k-points): 19 s on 4 vCPUs (AMD EPYC).", "r²SCAN single point (24 atoms, 81 k-points): 14 s on 16 vCPUs (AMD EPYC).", "r²SCAN single point with band energies (24 atoms, 20 k-points, bands at 54 k-points): 26 s on 16 vCPUs (AMD EPYC).", "r²SCAN single point with band energies (24 atoms, 20 k-points, bands at 4 k-points): 21 s on 4 vCPUs (AMD EPYC).", "r²SCAN+SOC single point with band energies, 3 runs (24 atoms, 20 k-points): from 51 s (bands at 20 k-points) to 1.7 min (bands at 55 k-points) on 16 vCPUs (Intel Xeon), summing to 3.6 min.", "r²SCAN+SOC single point with band energies (24 atoms, 20 k-points, bands at 112 k-points): 4.8 min on 16 vCPUs (Intel Xeon).", "BoltzTraP2, band interpolation and Boltzmann transport, 3 runs (24 atoms, 24 bands): from 17 s (196 irreducible k-points) to 24 s (148 irreducible k-points) on 4 vCPUs (AMD EPYC), summing to 58 s.", "Together these used 2.5 vCPU-hours."]}}